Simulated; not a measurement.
{"formula": "LaMgPd4Sn2", "space_group": "R-3m", "property": "electric field gradients and quadrupole couplings", "method": {"name": "r²SCAN", "program": "our DFT code", "known_error": "In our tests on 74 crystals, 83 quadrupole couplings of various elements lay typically 10% from the measured ones, and within 25% four times in five, though small ones can be far off."}, "notes": ["The gradients are for atoms at rest. Vzz is the tensor's principal value of largest size. A coupling is the size of eQVzz/h, for the isotope's tabulated quadrupole moment Q (Stone, IAEA, INDC(NDS)-0833, 2021). A site's number counts its element's sites in the structure's order.", "Spin–orbit coupling is left out, which can move the gradients at and beside Sn. In our tests it moved some heavy elements' by next to nothing, and Bi's in Bi₂Se₃ by over half."], "caution": "Some of these results are doubtful; see the notes after them.", "values": {"sites": {"La": {"Vzz_1e21_V_per_m2": -4.91, "asymmetry": 0.0, "Vzz_axis": "along c", "isotope": "139La", "quadrupole_coupling_size_MHz": 24.5, "highest_NQR_line_MHz": 5.24}, "Mg": {"Vzz_1e21_V_per_m2": 0.23, "asymmetry": 0.0, "isotope": "25Mg", "quadrupole_coupling_size_MHz": 1.08, "highest_NQR_line_MHz": 0.325}, "Pd1": {"Vzz_1e21_V_per_m2": -0.28, "asymmetry": 0.0, "isotope": "105Pd", "quadrupole_coupling_size_MHz": 4.39, "highest_NQR_line_MHz": 1.32}, "Pd2": {"Vzz_1e21_V_per_m2": 4.97, "asymmetry": 0.0, "isotope": "105Pd", "quadrupole_coupling_size_MHz": 79.4, "highest_NQR_line_MHz": 23.8}, "Sn": {"Vzz_1e21_V_per_m2": 3.72, "asymmetry": 0.0}}}, "structure": {"cell": {"a": 4.523, "c": 26.617}, "sites": [["La", "3a", 0, 0, 0], ["Mg", "3b", 0, 0, 0.5], ["Pd", "6c", 0, 0, 0.135], ["Pd", "6c", 0, 0, 0.4013], ["Sn", "6c", 0, 0, 0.2405]], "relaxed_in": "r²SCAN", "starting_structure": "a calculated one from the Alexandria database"}, "ground_state": {"method": "r²SCAN", "program": "our DFT code", "energy_above_hull_meV_per_atom": 41, "magnetic_order": "none"}, "notes_on_the_results": {"notes": ["The gradient at Pd1 and Pd2 is what is left of large parts that cancel. In our repeats of gradients over 0.3 × 10²¹ V/m² that passed our other checks, our DFT code's and VASP's sizes differed by over a quarter at 3 of 36 sites of Pd and 12 of 55 of Pt.", "At Mg, Pd1, Pd2 and Sn, a coarser mesh of k-points may change the gradient by up to a quarter, or by 0.04 × 10²¹ V/m² where it is small."]}, "run_times": {"this_property": ["Our DFT code, r²SCAN single point with electric field gradients, 2 runs (8 atoms): 10 s (1,372 k-points) and 17 s (2,916 k-points) on 16 vCPUs (AMD EPYC)."]}}